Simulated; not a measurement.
{"compound": "Zr(C9H18NO)3(NMe2)", "formula": "C29H60N4O3Zr", "g_per_mol": 604.0, "ligands_with_charges_guessed_from_their_bond_lengths": {"C9H18NO": "CC(C)(C)N=C([O-])C(C)(C)C, bound 1 by 1 O, 2 by 1 N and 1 O", "NMe2": "C[N-]C, bound by 1 N"}, "crystal": "The start is a measured structure (at 150 K, Amanda L. Catherall et al., 2016, doi:10.1039/C6TC03631G; COD 7235120). Some of its sites were disordered, and only one of each was kept. As it's used here, it's in P2_1/c and is made of molecules, with 4 C29H60N4O3Zr in a primitive cell.", "method": "Plane-wave PAW DFT in VASP 6.6.1, at 520 eV, without spin–orbit coupling. rev-vdW-DF2 relaxed the crystal, with its cell and in its starting symmetry unless a mode at Γ proved clearly unstable, and the free molecule. r²SCAN-D4, r²SCAN+rVV10 and, in all but the dearest crystals, PBE0-D4 are single points on those structures. The compound is taken to stay this crystal and to evaporate whole: melting, other crystal forms, the loss of a ligand and decomposition weren't calculated, so a value doesn't show that it can be sublimed. Each molecule is in a cube that keeps it over 9 Å from its images, with a dipole correction. The crystal's k-mesh is 2×1×1 for its energies, in a primitive cell of 10.7×17.3×17.8 Å, and repeats over at least 10.5 Å for its relaxation. PBE0's exact exchange is cut off at 7 Å in both phases. No larger or smaller molecule was tried in the vapour. Its vibrations weren't calculated, so it has no vapour pressure, and the crystal's stability is untested.", "known_errors": ["In a check against measurements, rev-vdW-DF2 met our marks for enthalpies and temperatures, but missed our mark for changes between like compounds. They're mostly halides, carbonyls, cyclopentadienyls and β-diketonates, with no amide or alkoxide. Some vibrations, single points and gases' shapes were redone after its first scores.", "On 69 measured crystals the enthalpy's mean error was 13% in rev-vdW-DF2, 13% in r²SCAN-D4, 19% in r²SCAN+rVV10 and 11% in PBE0-D4, with biases of +8%, +3%, +17% and +3%. Part of that is the measurements', as two of one compound differ by 13% on average, in the 39 that have several. In rev-vdW-DF2 the change between 92 like pairs was off by 14 kJ/mol (81% of its mean size), with the right sign in 40 of the 53 changes of 10 kJ/mol or more.", "On 29, the kelvins at which a measured pressure is reached were off by 8%, 12%, 8% and 12%, in that order of methods, and the pressures by a mean 1.0, 1.6, 1.0 and 1.7 powers of ten. For the 16 metal-organics, hypothetical packings included, log10 of the calculated pressure over the measured one averaged +1.2, +1.9, +0.1 and +2.4, and 9 M(acac)3's entropies of sublimation were 12 to 20% too high, which r²SCAN+rVV10's high enthalpies offset.", "Hypothetical packings were off by 24% in 25 enthalpies and 15% in 6 temperatures, in rev-vdW-DF2. The worst temperature, ZrBr4's, was off by -44%.", "A second DFT program, our DFT code, repeated 44 early crystals' static energies on the same structures. It differed by a mean 1.5% in r²SCAN+rVV10, but was always lower in rev-vdW-DF2: by 4 to 7% for compounds with carbon, and by up to 18% for halides.", "In small crystals, 680 eV (six tested) or finer grids (five) moved the static energies by 0.6% at most. Another 3 Å on the least vacuum and the mesh's least repeat (eleven) moved them by up to 0.3%, or 2% in SbI3. A larger cell for the vibrations moved six crystals' entropies by up to 1.6%, and their lowest optical modes by up to 7%, but in 39 whose first cell had forces of over 0.04 eV/Å it moved the entropy by up to 6%, and in 17 of those a low mode by 10 to 58%. ", "For a random 30 early molecules of over 35 atoms, a longer search of the gas's shapes, from another seed, gained at most 0.6 kJ/mol (0.3% of the static energy). "], "spin": {"net_unpaired_electrons": "0", "about": "No other spin of the crystal's own molecule was calculated."}, "sublimation": [{"change": "Zr(C9H18NO)3(NMe2), crystal → Zr(C9H18NO)3(NMe2), gas", "static_energy_kJ_per_mol": {"rev-vdW-DF2": 157.9, "r²SCAN-D4": 134.0, "r²SCAN+rVV10": 163.4, "PBE0-D4": 124.1, "range": "39.3 kJ/mol, 27% of their mean size"}, "enthalpy_at_298_K_kJ_per_mol_guessed_as_2RT_less": {"rev-vdW-DF2": 152.9, "r²SCAN-D4": 129.1, "r²SCAN+rVV10": 158.4, "PBE0-D4": 119.1, "range": "39.3 kJ/mol, 28% of their mean size"}}], "parts_of_the_first_static_energy_kJ_per_mol": {"parting_the_rigid_molecules_in_rev-vdW-DF2": 170.2, "their_relaxing_in_the_gas_in_rev-vdW-DF2": -12.3, "the_D4_term_of_r²SCAN-D4": 101.1, "the_D4_term_of_PBE0-D4": 152.4}, "in_rev-vdW-DF2": {"mean_bonds_Å": {"measured": {"Zr–O": 2.089, "Zr–N": 2.231}, "relaxed_crystal": {"Zr–O": 2.12, "Zr–N": 2.235}, "gas": {"Zr–O": 2.107, "Zr–N": 2.249}}, "crystal": {"density_g_per_cm3": 1.214, "short_contacts_between_molecules_Å": {"H···H": 2.15, "C···H": 2.82, "C···C": 3.49}, "space_group": "P2_1/c", "hall_symbol": "-P 2ybc", "cell_Å_and_degrees": [10.728, 17.26, 20.722, 90.0, 120.575, 90.0], "fractional_sites": "Zr 0.6441 0.1993 0.7378; O 0.7652 0.2368 0.8439; O 0.6240 0.3169 0.7005; O 0.6691 0.0723 0.7382; N 0.8335 0.3104 0.9525; N 0.5270 0.2317 0.6094; N 0.8364 0.1430 0.7366; N 0.4558 0.1683 0.7340; C 0.8169 0.2464 0.9179; C 0.3864 0.0963 0.7334; C 0.8286 0.4453 0.9791; C 0.6316 0.3919 0.8579; C 0.8844 0.4072 0.8797; C 0.9304 0.1848 0.0460; C 0.7067 0.1291 0.9375; C 0.9461 0.1175 0.9433; C 0.2745 0.1957 0.5151; C 0.4778 0.1020 0.5602; C 0.4663 0.2070 0.4767; C 0.0978 0.1768 0.8144; C 0.9213 0.2627 0.7143; C 0.9879 0.1413 0.6758; C 0.5898 0.4440 0.6171; C 0.3925 0.3852 0.5010; C 0.3590 0.4035 0.6112; C 0.7902 0.9346 0.7754; C 0.0221 0.9851 0.7936; C 0.8076 0.9651 0.6627; C 0.7943 0.3870 0.9161; C 0.8519 0.1697 0.9616; C 0.4353 0.1875 0.5397; C 0.9617 0.1771 0.7357; C 0.4687 0.3823 0.5866; C 0.8569 0.9910 0.7436; C 0.5377 0.3054 0.6272; C 0.7937 0.0722 0.7400; C 0.3758 0.2357 0.7354; H 0.4563 0.0470 0.7394; H 0.2809 0.0889 0.6805; H 0.3635 0.0942 0.7800; H 0.8088 0.5053 0.9578; H 0.7596 0.4336 0.0033; H 0.9425 0.4399 0.0242; H 0.5979 0.4529 0.8450; H 0.6066 0.3630 0.8055; H 0.5681 0.3649 0.8802; H 0.8586 0.4665 0.8564; H 0.0008 0.4051 0.9219; H 0.8615 0.3669 0.8339; H 0.9534 0.1291 0.0762; H 0.0335 0.2156 0.0652; H 0.8642 0.2210 0.0606; H 0.7264 0.0759 0.9710; H 0.6357 0.1673 0.9473; H 0.6494 0.1130 0.8778; H 0.9706 0.0630 0.9754; H 0.8913 0.1030 0.8834; H 0.0498 0.1458 0.9590; H 0.2561 0.1747 0.5599; H 0.2360 0.2559 0.5025; H 0.2073 0.1608 0.4645; H 0.4116 0.0647 0.5113; H 0.4617 0.0834 0.6062; H 0.5927 0.0935 0.5777; H 0.4251 0.2637 0.4510; H 0.4144 0.1631 0.4321; H 0.5838 0.2051 0.4983; H 0.0720 0.2034 0.8545; H 0.1837 0.2115 0.8140; H 0.1406 0.1184 0.8343; H 0.8213 0.2678 0.6594; H 0.0090 0.2920 0.7110; H 0.9056 0.2928 0.7565; H 0.0276 0.0814 0.6882; H 0.0691 0.1756 0.6709; H 0.8876 0.1424 0.6206; H 0.6453 0.4481 0.6784; H 0.5417 0.5007 0.5927; H 0.6708 0.4300 0.6010; H 0.4687 0.3761 0.4810; H 0.3462 0.4437 0.4830; H 0.3029 0.3439 0.4729; H 0.2732 0.3595 0.5931; H 0.3074 0.4593 0.5859; H 0.4139 0.4094 0.6724; H 0.8325 0.8759 0.7774; H 0.8189 0.9510 0.8326; H 0.6717 0.9331 0.7404; H 0.0539 0.9239 0.7969; H 0.0583 0.0050 0.8511; H 0.0816 0.0176 0.7723; H 0.6885 0.9653 0.6282; H 0.8458 0.9054 0.6641; H 0.8509 0.0021 0.6354; H 0.3623 0.2352 0.7852; H 0.2663 0.2391 0.6845; H 0.4320 0.2901 0.7377"}, "gas": {"Zr(C9H18NO)3(NMe2)": {"search": "The learned potential OrbMol-v2 relaxed 40 shaken starts, with any groups turned, and no other isomer tried. DFT relaxed the shape that it has in the crystal's start, and the potential's lowest. The second ended lower, by 1.3 kJ/mol.", "ligand_atoms_at_bonding_distance": "Zr has 3 N and 3 O", "dipole_D": 5.86, "structure_Å": "Zr 0.410 0.449 0.237; O -0.664 -0.470 1.653; O 1.716 -1.227 0.046; O -0.689 2.190 -0.504; N -1.295 -1.840 3.458; N 1.987 0.276 -1.529; N -1.294 0.256 -1.334; N 1.427 1.854 1.323; C -1.354 -0.758 2.785; C 1.446 3.299 1.358; C -0.757 -4.059 4.187; C 1.051 -2.612 3.235; C -0.750 -3.555 1.736; C -3.078 -0.034 4.484; C -1.407 1.608 3.589; C -3.245 0.744 2.109; C 3.923 1.143 -2.918; C 2.024 2.566 -2.270; C 1.615 0.751 -3.926; C -3.064 -1.457 -1.061; C -0.835 -1.995 -2.032; C -2.415 -0.695 -3.404; C 2.829 -3.364 -0.941; C 3.205 -2.266 -3.124; C 4.693 -1.723 -1.131; C -2.747 3.741 -0.944; C -4.131 1.813 -1.641; C -2.388 2.785 -3.219; C -0.437 -2.989 3.131; C -2.275 0.382 3.248; C 2.408 1.126 -2.662; C -1.937 -0.920 -1.961; C 3.258 -2.037 -1.605; C -2.728 2.428 -1.754; C 2.322 -0.917 -1.098; C -1.590 1.536 -1.212; C 2.227 1.257 2.383; H 0.797 3.708 0.572; H 2.474 3.693 1.211; H 1.091 3.682 2.338; H -0.155 -4.967 4.024; H -0.548 -3.670 5.195; H -1.823 -4.328 4.143; H 1.676 -3.518 3.171; H 1.350 -1.939 2.421; H 1.250 -2.124 4.202; H -0.201 -4.497 1.576; H -1.828 -3.764 1.643; H -0.455 -2.848 0.951; H -3.728 0.800 4.797; H -3.703 -0.913 4.273; H -2.411 -0.298 5.317; H -2.048 2.439 3.925; H -0.702 1.370 4.403; H -0.827 1.950 2.717; H -3.907 1.567 2.429; H -2.702 1.072 1.211; H -3.876 -0.118 1.839; H 4.459 1.392 -1.990; H 4.319 0.199 -3.307; H 4.152 1.924 -3.660; H 2.565 2.871 -1.361; H 0.948 2.651 -2.067; H 2.287 3.261 -3.083; H 1.840 -0.266 -4.273; H 1.847 1.453 -4.742; H 0.536 0.813 -3.715; H -3.455 -2.401 -1.472; H -3.897 -0.748 -0.974; H -2.674 -1.654 -0.051; H -0.007 -1.653 -2.672; H -1.240 -2.928 -2.453; H -0.433 -2.222 -1.034; H -3.268 -0.013 -3.485; H -2.725 -1.661 -3.832; H -1.593 -0.302 -4.024; H 2.905 -3.315 0.152; H 3.487 -4.168 -1.308; H 1.791 -3.624 -1.196; H 2.182 -2.515 -3.447; H 3.849 -3.124 -3.373; H 3.554 -1.414 -3.716; H 5.107 -0.820 -1.596; H 5.351 -2.571 -1.381; H 4.712 -1.589 -0.038; H -3.560 4.379 -1.326; H -2.930 3.549 0.124; H -1.799 4.286 -1.031; H -4.868 2.555 -1.986; H -4.369 1.568 -0.594; H -4.270 0.910 -2.245; H -1.395 3.259 -3.279; H -3.131 3.506 -3.596; H -2.393 1.910 -3.880; H 1.886 1.587 3.386; H 3.299 1.525 2.282; H 2.166 0.154 2.360"}}}, "run_times": ["r²SCAN single point on a molecule, to choose its spin, in VASP (97 atoms): 157 s on 32 vCPUs (AMD EPYC).", "rev-vdW-DF2 relaxation of a crystal and its cell in VASP (388 atoms): 4,422 s on 32 vCPUs (AMD EPYC).", "single points on a crystal, up to r²SCAN+rVV10, in VASP (388 atoms): 1,438 s on 32 vCPUs (AMD EPYC).", "single points on a crystal, up to PBE0, in VASP (388 atoms): 9,437 s on 32 vCPUs (AMD EPYC).", "rev-vdW-DF2 single point on a molecule in its crystal's shape, in VASP (97 atoms): 217 s on 32 vCPUs (AMD EPYC).", "a search of a molecule's shapes, with the learned potential OrbMol-v2 (97 atoms): 454 s on 8 vCPUs (Intel Xeon).", "rev-vdW-DF2 relaxation of a molecule in VASP, 2 runs (97 atoms): 1,804 to 3,049 s each on 32 vCPUs (AMD EPYC).", "single points on a molecule, up to r²SCAN+rVV10, in VASP (97 atoms): 638 s on 32 vCPUs (AMD EPYC).", "single points on a molecule, up to PBE0, in VASP (97 atoms): 1,480 s on 32 vCPUs (AMD EPYC)."]}